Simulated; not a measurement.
{"formula": "Gd2O3", "space_group": "Ia-3", "property": "band gap and magnetic moments under pressure", "method": {"name": "r²SCAN, from cells of slightly less and more volume with the shape and atoms relaxed, at 0 K", "program": "dft", "known_error": "In our tests of r²SCAN on nine mostly stiff crystals without moments, the gap's dE/d ln V was on average 1.0 eV from the measured one and its dE/dP 7 meV per GPa, though a soft crystal's error per GPa can be many times that, and those tests say nothing of a magnet's slopes."}, "notes": ["The remaining notes are on the crystal's structure and ground state.", "The gap in r²SCAN is typically 20 to 30% too narrow, by our tests.", "r²SCAN can choose the wrong magnetic order, or give one to a crystal that really has none."], "caution": "The crystal's structure or ground state is in some doubt; see the notes after the results.", "values": {"gap_slope_with_pressure_meV_per_GPa": 8.7, "gap_slope_with_log_volume_eV": -1.23, "least_direct_gap_slope_with_log_volume_eV": -1.61, "log_moment_slope_with_log_volume": 0.02, "hydrostatic_bulk_modulus_GPa": 142}, "measured": ["The measured bulk modulus is 134 GPa, from the measured equation of state (quoted by Ibáñez et al., Inorganic Chemistry, 2020).", "Crystals usually soften as they warm, so a modulus that is measured at room temperature tends to lie below the true one at 0 K.", "Measured: bulk modulus 118 GPa (cubic C-type, Birch-Murnaghan fit with free pressure derivative 13.9, uncertainty 21 GPa, high-pressure XRD).", "Measured: bulk modulus 134 GPa (C-type cubic, B0' fixed at 4).", "Measured: bulk modulus 188 GPa (cubic C-type, pressure derivative fixed at 4)."], "structure": {"cell": {"a": 10.801}, "sites": [["Gd", "8a", 0, 0, 0], ["Gd", "24d", 0.2814, 0, 0.25], ["O", "48e", 0.0993, 0.1408, 0.6293]], "relaxed_in": "r²SCAN", "starting_structure": "a measured one from the Crystallography Open Database"}, "ground_state": {"method": "r²SCAN", "program": "dft", "energy_above_hull_meV_per_atom": 0, "band_gap_eV": 3.91, "magnetic_order": "ferrimagnetic", "kind_of_order_is_decided_in_this_method": false}, "notes_on_the_results": {"notes": ["With 2% less and more volume (steps of 0.02 in ln V), and the shape and atoms relaxed, in the same magnetic order, the pressure changes by +2.96 and −2.71 GPa, which is a bulk modulus of 142 GPa.", "The r²SCAN gap changes by +22 meV when squeezed and by −27 meV when stretched, so dE/d ln V is −1.23 eV and dE/dP is 8.7 meV per GPa.", "The least direct gap changes by +29 meV when squeezed and by −35 meV when stretched, so its dE/d ln V is −1.61 eV and its dE/dP is 11.3 meV per GPa.", "The integral of the spin density's size, which is 2.82 μB per atom, changes by −0.04% when squeezed and by +0.04% when stretched, so d ln m/d ln V is 0.02.", "The remaining notes are on the crystal's structure and ground state.", "The magnetic order is undecided, since the lowest states are too close to rank with confidence. Its opposed Gd moments are equal, as in an antiferromagnet, and it counts as ferrimagnetic only because no symmetry relates their sites."]}, "run_times": {"this_property": ["r²SCAN relaxation in a fixed cell, 6 runs (40 atoms, 4×4×4 k-mesh, spin-polarised): from 3.5 min to 8.2 min (both of those: 4 steps) on 16 vCPUs, summing to 37 min.", "r²SCAN single point with band energies, 3 runs (40 atoms, 4×4×4 k-mesh, spin-polarised): from 2.5 min (bands at 46 k-points) to 3.2 min (bands at 11 k-points) on 16 vCPUs (AMD EPYC), summing to 8.7 min.", "Together these used 12 vCPU-hours."]}}